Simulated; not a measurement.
{"formula": "ZnBe3Te4", "space_group": "P-43m", "property": "Raman spectrum", "method": {"name": "harmonic modes at Γ, from force constants, Born charges and Raman tensors by perturbation theory in r²SCAN, with Placzek's formula for a powder's areas at 532 nm and 300 K, off resonance", "program": "The DFT code, with our own scripts for the modes, their symmetries and their areas", "known_error": "In our tests on 40 insulators, half of 110 measured Raman lines were met within 1.4%, and nine in ten within 7%; the line of largest area was the one that is measured strongest in 8 of 10 crystals (whose spectra we took from memory), and no efficiency was set against a measured one."}, "notes": ["Strongest means of largest area. Widths aren't calculated, and a narrow line may stand taller.", "Only a few kinds of bond are examined in naming a mode's motion, so it may also stretch others.", "Stability away from Γ wasn't calculated.", "The values leave out spin–orbit coupling.", "The remaining notes are on the crystal's structure and ground state.", "The gap in r²SCAN is typically 20 to 30% too narrow, by our tests.", "With spin–orbit coupling a gap in r²SCAN is usually too narrow, so it needn't be nearer the real one than the gap without."], "caution": "Some of these results are doubtful; see the notes after them.", "values": {"lines_allowed_by_symmetry": 6, "strongest_line_cm-1": 420, "strongest_line_percent_of_area": 32, "strongest_line_efficiency_1e-9_per_cm_per_sr": 400, "total_efficiency_1e-9_per_cm_per_sr": 1200, "lines": [{"frequency_cm-1": 81, "symmetry": "T2", "area_percent_of_strongest": 97, "kinetic_energy_and_motion": "Te 72%, Zn 26%"}, {"frequency_cm-1": 150, "symmetry": "E", "area_percent_of_strongest": "<1", "kinetic_energy_and_motion": "Te 100%"}, {"frequency_cm-1": 165, "symmetry": "A1", "area_percent_of_strongest": 68, "kinetic_energy_and_motion": "Te 100%"}, {"frequency_cm-1": 198, "symmetry": "T2", "area_percent_of_strongest": 11, "kinetic_energy_and_motion": "Zn 63%, Te 37%; stretches Zn–Te"}, {"frequency_cm-1": 420, "symmetry": "T2", "area_percent_of_strongest": 100, "kinetic_energy_and_motion": "Be 94%; stretches Be–Te"}, {"frequency_cm-1": 492, "symmetry": "T2", "area_percent_of_strongest": 32, "kinetic_energy_and_motion": "Be 99%; stretches Be–Te"}], "optical_modes_by_where_symmetry_allows_them": {"Raman": "A1 + E", "Raman and infrared": "4T2", "neither Raman nor infrared": "2T1"}, "mean_electronic_permittivity": 7.11}, "structure": {"cell": {"a": 5.777}, "sites": [["Zn", "1a", 0, 0, 0], ["Be", "3c", 0, 0.5, 0.5], ["Te", "4e", 0.2595, 0.2595, 0.2595]], "relaxed_in": "r²SCAN", "starting_structure": "a calculated one, made by putting other elements into a structure from the Materials Project or the Crystallography Open Database and relaxing it with the learned potential PET-OMat"}, "ground_state": {"method": "r²SCAN", "program": "dft", "energy_above_hull_meV_per_atom": 17, "magnetic_order": "none"}, "notes_on_the_results": {"notes": ["The line at 81 cm⁻¹ is 97% as strong as the strongest, so a small error could make them change places.", "With a least direct gap of only 2.26 eV in r²SCAN, the Raman strengths are rough, and in our test a gap of 1.2 eV gave ZnO the wrong strongest line. They grow fast as a gap narrows, so any error in the gap shows in them, and a laser of 2.33 eV that is near the real gap, or above it, gives other strengths, by resonance.", "Polar modes are given at their transverse frequencies, with only the Raman area that is scattered within about 15 cm⁻¹ of those. Their longitudinal and oblique waves scatter at other frequencies, up to 498 cm⁻¹, and are left out of the lines, the total and the shares."]}, "run_times": {"this_property": ["r²SCAN DFPT Γ-point phonons, permittivity and Born charges with their ground state (8 atoms, 5×5×5 k-mesh, further k-points of its own for the field's response): 18 s on 16 vCPUs (AMD EPYC).", "r²SCAN DFPT Raman tensors and χ⁽²⁾ with their ground state (8 atoms, 4×4×4 k-mesh, 6×6×6 k-mesh for the density and further k-points of its own for the field's response): 88 s on 16 vCPUs (AMD EPYC).", "Together these used 28 vCPU-minutes."]}}